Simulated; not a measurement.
{"formula": "MgGeTeO6", "space_group": "P-31c", "property": "electric field gradients and quadrupole couplings", "method": {"name": "r²SCAN", "program": "dft", "known_error": "In our tests on 74 crystals, 83 quadrupole couplings of various elements lay typically 10% from the measured ones, and within 25% four times in five, though small ones can be far off."}, "notes": ["The gradients are for atoms at rest. Vzz is the tensor's principal value of largest size. A coupling is the size of eQVzz/h, for the isotope's tabulated quadrupole moment Q (Stone, IAEA, INDC(NDS)-0833, 2021).", "Spin–orbit coupling is left out, which can move the gradients at and beside Te. In our tests it moved some heavy elements' by next to nothing, and Bi's in Bi₂Se₃ by over half.", "The remaining notes are on the crystal's structure and ground state.", "The gap in r²SCAN is typically 20 to 30% too narrow, by our tests."], "values": {"sites": {"Mg": {"Vzz_1e21_V_per_m2": -0.116, "asymmetry": 0.0, "Vzz_axis": "along c", "isotope": "25Mg", "quadrupole_coupling_size_MHz": 0.558, "highest_NQR_line_MHz": 0.167}, "Ge": {"Vzz_1e21_V_per_m2": 2.17, "asymmetry": 0.0, "isotope": "73Ge", "quadrupole_coupling_size_MHz": 10.3, "highest_NQR_line_MHz": 1.72}, "Te": {"Vzz_1e21_V_per_m2": 4.23, "asymmetry": 0.0}, "O": {"Vzz_1e21_V_per_m2": -11.4, "asymmetry": 0.74, "isotope": "17O", "quadrupole_coupling_size_MHz": 7.04, "highest_NQR_line_MHz": 1.95}}}, "structure": {"cell": {"a": 4.969, "c": 9.096}, "sites": [["Mg", "2b", 0, 0, 0], ["Ge", "2c", "1/3", "2/3", 0.25], ["Te", "2d", "2/3", "1/3", 0.25], ["O", "12i", 0.0045, 0.359, 0.1354]], "relaxed_in": "r²SCAN", "starting_structure": "a calculated one from the Alexandria database"}, "ground_state": {"method": "r²SCAN", "program": "dft", "energy_above_hull_meV_per_atom": 0, "magnetic_order": "none"}, "run_times": {"this_property": ["r²SCAN single point with electric field gradients (18 atoms, 256 k-points): 12 s on 4 vCPUs (AMD EPYC)."]}}